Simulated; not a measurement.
{"formula": "Ti2PdPtCu2Ga2", "space_group": "P-4m2", "property": "plasma frequency and Fermi velocity", "method": {"name": "r²SCAN", "program": "The DFT code and BoltzTraP2 26.3.1", "known_error": "In our tests on 28 metals, its plasma frequencies missed the measured ones by 13% in the median and were mostly too high, most of all in the magnets Fe and FeSn, at 1.7 and 2.6 times the measured."}, "notes": ["BoltzTraP2 interpolated the bands from 180 irreducible k-points. The sums over the Fermi surface are at 300 K, without spin–orbit coupling. The plasma frequency is Drude's, unscreened. All electrons are taken to have one mean free path λ, which isn't calculated. Correlations that make electrons heavier are left out."], "values": {"plasma_frequency_eV": 2.59, "rms_fermi_velocity_1e5_m_per_s": 2.98, "resistivity_times_mean_free_path_1e-16_ohm_m2": 23.3, "lowest_plasma_frequency_eV": 2.52, "highest_plasma_frequency_eV": 2.63, "resistivity_times_mean_free_path_along_best_axis_1e-16_ohm_m2": 22.3, "resistivity_times_mean_free_path_along_worst_axis_1e-16_ohm_m2": 25.8}, "structure": {"cell": {"a": 4.316, "c": 6.112}, "sites": [["Ti", "2g", 0, 0.5, 0.2517], ["Pd", "1a", 0, 0, 0], ["Pt", "1c", 0.5, 0.5, 0.5], ["Cu", "1b", 0.5, 0.5, 0], ["Cu", "1d", 0, 0, 0.5], ["Ga", "2g", 0, 0.5, 0.7546]], "relaxed_in": "r²SCAN", "starting_structure": "a calculated one from the Open Quantum Materials Database"}, "ground_state": {"method": "r²SCAN", "program": "dft", "energy_above_hull_meV_per_atom": 39, "magnetic_order": "none"}, "notes_on_the_results": {"notes": ["The plasma frequency is 2.63 eV in the ab plane and 2.52 along c, with a root mean square of 2.59. On their own k-mesh, these sums have 0.41 states per eV and atom at the Fermi level.", "The resistivity times λ is 22.3 × 10⁻¹⁶ Ω m² in the ab plane and 25.8 along c, with a harmonic mean of 23.3."]}, "run_times": {"this_property": ["r²SCAN single point with band energies, 2 runs (8 atoms, 392 k-points): 20 s (bands at 75 k-points) and 29 s (bands at 180 k-points) on 4 vCPUs (AMD EPYC).", "r²SCAN single point with band energies (8 atoms, 392 k-points, bands at 320 k-points): 20 s on 16 vCPUs (AMD EPYC).", "BoltzTraP2, band interpolation and Boltzmann transport, 2 runs (8 atoms, 6 bands): 3 s (75 irreducible k-points) and 3 s (180 irreducible k-points) on 4 vCPUs (AMD EPYC).", "Together these used 9.0 vCPU-minutes."]}}